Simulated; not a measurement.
{"formula": "Ag2MnGeS4", "space_group": "I-4", "property": "dielectric response", "method": {"name": "r²SCAN finite displacements for the vibrations and the Born charges, by forces and Berry phases, and HSE06 perturbation theory for the electronic permittivity, at 0 K, in its magnetic order", "program": "dft", "known_error": "In our tests of this method on magnetic insulators in which HSE06 gave a value, most of them with a U, the electronic permittivity was typically 5% from the measured one (12 crystals, whose mean errors reached 10%), and the static one typically 7% (15, many measured at room temperature, whose mean errors reached 21%)."}, "notes": ["Perturbation theory here doesn't take r²SCAN with spin, so the electronic permittivity is HSE06's, on the same structure.", "The indices and the reflectance, at normal incidence, hold well below the gap and above the vibrations, and the polarisability is by Clausius and Mossotti's relation. A single permittivity is a mean over directions, and the single index and the reflectance follow from the mean electronic permittivity. The principal indices are listed lowest first, and the birefringence is their spread.", "Tensors have x along a and y in the plane of a and b, and a Born tensor is that of the atom at its site's listed position, with a row for each direction of the field. An element's sites are numbered in the structure's order.", "The listed frequencies are harmonic, at Γ and transverse, with each degenerate set given once. Stability away from Γ wasn't calculated.", "The static permittivity is for a cell that keeps its shape, so it leaves out any part from a piezoelectric strain.", "The remaining notes are on the crystal's structure and ground state.", "r²SCAN can choose the wrong magnetic order, or give one to a crystal that really has none."], "caution": "The crystal's structure or ground state is in some doubt; see the notes after the results.", "values": {"static_permittivity": 8.29, "electronic_permittivity": 5.71, "ionic_permittivity": 2.57, "refractive_index": 2.39, "principal_refractive_indices": [2.369, 2.401, 2.401], "birefringence": 0.032, "reflectance_below_the_gap": 0.168, "electronic_polarisability_Å3_per_formula_unit": 25.8, "static_permittivity_tensor": [[8.35, 0, 0], [0, 8.35, 0], [0, 0, 8.16]], "electronic_permittivity_tensor": [[5.77, 0, 0], [0, 5.77, 0], [0, 0, 5.61]], "born_charges_e": [{"site": "Ag1", "mean": 1.01, "tensor": [[1.0, -0.13, 0], [0.13, 1.0, 0], [0, 0, 1.02]]}, {"site": "Ag2", "mean": 1.07, "tensor": [[1.22, 0.08, 0], [-0.08, 1.22, 0], [0, 0, 0.76]]}, {"site": "Mn", "mean": 2.02, "tensor": [[1.94, -0.18, 0], [0.18, 1.94, 0], [0, 0, 2.18]]}, {"site": "Ge", "mean": 3.07, "tensor": [[3.01, -0.05, 0], [0.05, 3.01, 0], [0, 0, 3.2]]}, {"site": "S", "mean": -1.79, "tensor": [[-1.61, 0.32, 0.2], [0.18, -1.98, -0.74], [0.09, -0.71, -1.79]]}], "infrared_active_frequencies_cm-1": [29, 54, 64, 91, 148, 180, 213, 217, 285, 305, 367, 368], "permittivity_that_each_adds": [0.1, 0.01, 0.02, 0.13, 0.25, 0.12, 0.35, 0.19, 0.61, 0.05, 0.44, 0.3], "other_optical_frequencies_cm-1": [238, 257, 350], "highest_polar_longitudinal_frequency_cm-1": 401}, "structure": {"cell": {"a": 5.735, "c": 10.742}, "sites": [["Ag", "2a", 0, 0, 0], ["Ag", "2c", 0, 0.5, 0.25], ["Mn", "2b", 0, 0, 0.5], ["Ge", "2d", 0, 0.5, 0.75], ["S", "8g", 0.2147, 0.2654, 0.6301]], "relaxed_in": "r²SCAN", "starting_structure": "a calculated one, made by putting other elements into a structure from the Materials Project or the Crystallography Open Database and relaxing it with the learned potential PET-OMat"}, "ground_state": {"method": "r²SCAN", "program": "dft", "energy_above_hull_meV_per_atom": 0, "magnetic_order": "antiferromagnetic"}, "notes_on_the_results": {"notes": ["Of the 2.57 that the ions add to the mean permittivity, 0.61 comes from the vibration at 285 cm⁻¹ (kinetic energy 64% S and 27% Mn), 0.44 from that at 367 cm⁻¹ (72% S and 27% Ge) and 0.35 from that at 213 cm⁻¹ (79% S and 15% Ge). The lowest vibration that adds 0.1 or more is at 91 cm⁻¹ (42% Ag, 26% Mn, 16% Ge and 15% S), and adds 0.13. The polar vibrations' mean frequency, weighted by what each adds and taken over inverse squares, is 197 cm⁻¹. That leaves out those under 54 cm⁻¹, which together add only 0.10.", "The lowest optical vibration's kinetic energy is 79% Ag and 15% S, and the highest one's 72% S and 28% Ge.", "For comparison, the crystal was relaxed again and calculated wholly in PBEsol, with a U of 3.9 eV on Mn. Its volume there is 1.9% smaller. Its gap on the k-mesh is then 1.06 eV. That gives a mean electronic permittivity of 7.56 and a static one of 9.96, with the lowest vibration at 29 cm⁻¹. That relaxation, and any run in PBEsol with phonons or Berry phases, count in this record's times, but not in its values.", "The remaining notes are on the crystal's structure and ground state.", "Without a U, the gap in r²SCAN of a compound with moments on an open d shell can be several times too narrow."]}, "run_times": {"this_property": ["r²SCAN finite-difference Γ-point phonons with their ground state (16 atoms, 75 k-points, spin-polarised): 6.4 min on 16 vCPUs (AMD EPYC).", "r²SCAN single point with Berry-phase polarisation (16 atoms, 75 k-points, spin-polarised): 29 s on 4 vCPUs (AMD EPYC).", "r²SCAN single point with Berry-phase polarisation, 14 runs (16 atoms, 75 k-points, spin-polarised): 17 to 32 s each on 16 vCPUs (AMD EPYC), summing to 5.3 min.", "HSE06 single point (16 atoms, 18 k-points, spin-polarised): 37 s on 16 vCPUs (AMD EPYC).", "HSE06 DFPT permittivity and Born charges with their ground state (16 atoms, 18 k-points, further k-points of its own for the field's response, spin-polarised): 9.5 min on 32 vCPUs (AMD EPYC).", "PBEsol+U single point, 2 runs (16 atoms, spin-polarised): 18 s (36 k-points) and 34 s (128 k-points) on 4 vCPUs (AMD EPYC).", "PBEsol+U relaxation (16 atoms, 36 k-points, spin-polarised, 6 steps): 17 s on 16 vCPUs (AMD EPYC).", "PBEsol+U single point with band energies (16 atoms, 128 k-points, bands at 31 k-points, spin-polarised): 15 s on 16 vCPUs (AMD EPYC).", "PBEsol+U single point with band energies (16 atoms, 128 k-points, bands at 3 k-points, spin-polarised): 36 s on 4 vCPUs (AMD EPYC).", "PBEsol+U DFPT Γ-point phonons, permittivity and Born charges with their ground state (16 atoms, 64 k-points, spin-polarised): 37 min on 16 vCPUs (AMD EPYC).", "Together these used 19 vCPU-hours."]}}